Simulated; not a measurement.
{"formula": "RbPtAtO6", "space_group": "P312", "property": "refractive index and optical absorption", "method": {"name": "r²SCAN by independent particles, moved to HSE06's gap, without excitons, local fields, phonons or spin–orbit coupling", "program": "dft", "known_error": "In our tests on 54 crystals with direct gaps over 1.2 eV, it missed the refractive index measured below the gap by 3% on average, while Abbe numbers were about a quarter too high, and absorption near the edge was often only half the measured."}, "notes": ["If p, d or f levels of Pt and At form a band edge, spin–orbit coupling mixes them, which can brighten a weak or forbidden transition, though not one that parity forbids.", "The onsets share the error of HSE06's gap. We have no test on such crystals, and in our tests on nine compounds of Pd, Pt or Ir without moments, none an oxide, fluoride or chloride, HSE06 missed the measured gap by 0.3 eV on average, either way.", "The remaining notes are on the crystal's structure and ground state.", "Nearly all the compounds of At from which the hull is built are copies of like elements' compounds, so a missing competing phase is likelier than usual.", "Spin–orbit coupling, left out unless a result names it, is strong in At. In our r²SCAN tests it raised four astatides' formation energies by 0.2 eV per At atom, lowered KAtF₄'s by as much, and narrowed the astatides' gaps by up to 0.9 eV.", "In our tests on compounds of Rh, Ir, Pd, Pt or Au with oxygen or a halogen, the gap in r²SCAN was typically 30 to 50% narrower than HSE06's, which may itself be too wide."], "caution": "Some of these results are doubtful; see the notes after them.", "structure": {"cell": {"a": 5.342, "c": 6.393}, "sites": [["Rb", "1a", 0, 0, 0], ["Pt", "1d", "1/3", "2/3", 0.5], ["At", "1f", "2/3", "1/3", 0.5], ["O", "6l", 0.0094, 0.372, 0.6719]], "relaxed_in": "r²SCAN", "starting_structure": "a guess, made by putting other elements into another crystal's structure, with its cell estimated from like compounds, by learned potentials and a fit to DFT's volumes"}, "values": {"refractive_index_at_long_wavelengths": 2.29, "electronic_permittivity": 5.24, "refractive_index_at_589_nm": 2.95, "refractive_index_at_589_nm_by_polarisation": {"across c": 3.33, "along c": 2.0}, "birefringence_at_long_wavelengths": 0.526, "birefringence_at_589_nm": 1.321, "abbe_number": null, "onset_of_direct_absorption_at_1_per_μm_eV": 2.32, "onset_above_band_gap_eV": 0.21, "onset_of_direct_absorption_at_10_per_μm_eV": 2.32, "direct_absorption_at_589_nm_per_μm": 0, "efficiency_of_an_ideal_solar_cell_0.5_μm_thick_by_direct_absorption_percent": 14.0}, "ground_state": {"method": "r²SCAN", "program": "dft", "energy_above_hull_meV_per_atom": 82, "magnetic_order": "none"}, "notes_on_the_results": {"notes": ["Every transition is moved up by 1.00 eV, which makes the least direct gap 2.32 eV, as in HSE06. The band gap in HSE06 is 2.11 eV, and without phonons nothing is absorbed between the two.", "The transition across r²SCAN's least direct gap, at M, is weak: its Kane energy 2|p|²/m is 0.22 eV, as a mean over polarisations (0.32 across c and 0.01 along c). No transition at that point up to 3.0 eV higher has a mean Kane energy of 1 eV. But absorption is strong just above that gap, so the transition across the least direct gap doesn't describe the edge.", "Up to 9 eV, the mean ε₂, smoothed by 0.1 eV, has 6 peaks, of which the lowest in energy and the most prominent are 11 at 2.4 eV, 3.0 at 4.6 eV, 4.2 at 5.8 eV and 5.8 at 7.1 eV.", "The mean index doesn't rise from 656 nm to 486, where it is 2.67 and 1.85, so it has no Abbe number.", "Sunlight (AM1.5G) offers 12.3 mA/cm² above the band gap of 2.11 eV, of which a film 500 nm thick on a mirror, with no reflection at its front, absorbs 8.4 by direct transitions. With only the radiative loss of a perfect absorber with that gap, a film's efficiency would be 14.0%.", "Spin–orbit coupling, which is left out, narrows the least direct gap by 0.28 eV, and may move the onsets by as much. The absorption at 589 nm could then be much stronger."]}, "run_times": {"this_property": ["HSE06 single point with band energies (9 atoms, 5×5×5 k-mesh, bands at 5 k-points): 96 s on 16 vCPUs (Intel Xeon).", "r²SCAN single point with independent-particle optics, 2 runs (9 atoms, 150 k-points): 22 s (1 k-point for the optics, 18 empty bands) and 15 min (38 empty bands, k·p interpolation between the k-points) on 4 vCPUs (Intel Xeon).", "Together these used 87 vCPU-minutes."]}}